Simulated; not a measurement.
{"formula": "BaHfSe3", "space_group": "Cmcm", "property": "relaxed structure and formation energy", "method": {"name": "r²SCAN+rVV10", "program": "our DFT code"}, "notes": ["A learned potential took the relaxation's first steps, and DFT finished it. No distortion of lower symmetry was looked for, except any that an order of spins or orbitals brings, so the crystal may be unstable against one.", "The values with spin–orbit coupling rest on a further run, with no atom moved. All the others leave it out.", "The hull is built from a list of measured and predicted phases of these elements, in the same method. Most of those were relaxed by a learned potential and then loosely by DFT, which in a few left the potential's cell as it was.", "In our tests the cohesive energies of 22 transition metals missed by 0.4 eV per atom on average, and a compound carries its elements' errors in proportion.", "A label such as Se1 counts that element's sites, in the structure's order.", "The formation energy is relative to bcc Ba, hcp Hf and trigonal Se."], "caution": "Some of these results are doubtful; see the notes after them.", "structure": {"cell": {"a": 5.17, "b": 21.628, "c": 5.225}, "sites": [["Ba", "4c", 0, 0.1603, 0.25], ["Hf", "4c", 0, 0.4277, 0.25], ["Se", "4c", 0, 0.31, 0.25], ["Se", "4c", 0, 0.5588, 0.25], ["Se", "4c", 0, 0.9352, 0.25]], "relaxed_in": "r²SCAN+rVV10", "before_relaxation": {"source": "a calculated one from the Alexandria database", "space_group": "Cmcm", "cell": {"a": 5.22, "b": 21.873, "c": 5.271}, "sites": [["Ba", "4c", 0, 0.1596, 0.25], ["Hf", "4c", 0, 0.4269, 0.25], ["Se", "4c", 0, 0.3101, 0.25], ["Se", "4c", 0, 0.5581, 0.25], ["Se", "4c", 0, 0.9347, 0.25]]}}, "values": {"formation_energy_eV_per_atom": -1.842, "energy_above_hull_meV_per_atom": 100, "cohesive_energy_eV_per_atom": 5.25, "band_gap_eV": 0.6, "gap_is_direct": false, "least_direct_gap_eV": 0.81, "density_g_per_cm3": 6.28, "volume_Å3_per_atom": 29.21, "magnetic_order": "none", "formation_energy_with_spin_orbit_eV_per_atom": -1.841, "band_gap_with_spin_orbit_eV": 0.59, "least_direct_gap_with_spin_orbit_eV": 0.67, "dimensions_of_bonding": 3, "is_polar": false, "nearest_neighbours_Å": {"Hf–Se": 2.55, "Ba–Se": 3.24}, "neighbours": {"Ba": "9 Se at 3.24 to 3.73 Å", "Hf": "6 Se at 2.55 to 2.83 Å [HfSe₆ octahedron, uneven bonds, angles 84 to 96°]", "Se1": "1 Hf at 2.55 Å and 5 Ba (1 at 3.24 and 4 at 3.73 Å)", "Se2": "3 Hf (2 at 2.63 and 1 at 2.83 Å) and 2 Ba at 3.39 Å", "Se3": "2 Hf at 2.59 Å (173° apart) and 2 Ba at 3.33 Å"}, "lowest_mixture_of_other_formulas": [{"formula": "Ba4HfSe6", "space_group": "R-3c", "share_of_atoms": 0.55, "formation_energy_eV_per_atom": -2.208, "structure_is_from": "our own calculations"}, {"formula": "HfSe2", "space_group": "P-3m1", "share_of_atoms": 0.45, "formation_energy_eV_per_atom": -1.545, "structure_is_from": "the Materials Project"}], "energy_above_that_mixture_meV_per_atom": 67}, "repeats": [{"of": "relaxation and ground state", "report": ["VASP relaxed BaHfSe₃ again in r²SCAN+rVV10, from our DFT code's structure but with its own starting spins, with VASP's own PAW files and energies of the elements. Our DFT code's values are in brackets.", "It has space group Cmcm, with a = 5.169 Å (5.170 Å), b = 21.639 Å (21.628 Å), c = 5.225 Å (5.225 Å), and no atom shifted by more than 0.003 Å within the cell.", "Formation energy: −1.844 eV per atom (−1.842).", "Volume: 29.22 Å³ per atom (29.21).", "Gap: 0.58 eV (0.60)."], "run_times": {"this_calculation": ["The learned potential PET-OMat, finite-difference Hessian to precondition DFT's relaxation (10 atoms): 11 s on 4 vCPUs (AMD EPYC)."]}}], "notes_on_the_results": {"notes": ["With a gap as narrow as this crystal's, r²SCAN+rVV10 can put the wrong valley lowest, as it does in Ge.", "Through its 9 Se, Ba shares faces with 4 Ba and 4 Hf, edges with 4 Ba, and corners with 4 Ba and 3 Hf. Through its 6 Se, Hf shares faces with 4 Ba, edges with 2 Hf, and corners with 3 Ba and 4 Hf (Hf–Se–Hf 167 to 173°).", "The crystal lies 100 meV per atom above another structure of this formula, one from our own calculations in space group Pnma. That structure has a formation energy of −1.942 eV per atom and 27.0 Å³ per atom, and is listed with 20 atoms in its primitive cell. On its own mesh of k-points, that structure's gap is 0.7 eV in r²SCAN+rVV10 (a full calculation, which looks between those k-points, may find it up to 1 eV narrower, or closed).", "No moments survive from a start with parallel spins.", "The band gap is indirect, from the zone-boundary point k = (0.5, 0.5, 0.5) to the zone-boundary point k = (0, 1, 0). The least direct gap lies at the zone-boundary point k = (0, 1, 0). Here k is in the reciprocal axes of the conventional cell.", "At its size, the gap in r²SCAN+rVV10 is typically 20 to 40% too narrow, by our tests, and can be under half the real one."], "on_the_method": {"known_error": "On compounds with a large volume per atom in our tests, it missed measured formation enthalpies by 0.06 eV per atom and volumes by 1.7% on average. Its competing phases and elements may have used any of our builds. Put on one zero, their energies agreed within 0.13 meV per atom in nine of ten, but about one magnetic run in fifty ended in another state."}}, "run_times": {"relaxation_and_ground_state": ["The learned potential PET-MAD, first guess at the structure, which DFT may not use (10 atoms): 9 s on 4 vCPUs (Intel Xeon).", "Our DFT code, r²SCAN+rVV10 single point, 4 runs (10 atoms): from 14 s (48 k-points) to 33 s (189 k-points) on 4 vCPUs (Intel Xeon), summing to 1.7 min.", "Our DFT code, r²SCAN+rVV10 relaxation (10 atoms, 72 k-points, 6 steps): 11 s on 16 vCPUs (Intel Xeon).", "Our DFT code, r²SCAN+rVV10 single point with band energies (10 atoms, 72 k-points, bands at 81 k-points): 16 s on 16 vCPUs (Intel Xeon).", "Our DFT code, r²SCAN+rVV10 single point with band energies, 5 runs (10 atoms, 72 k-points): from 18 s (bands at 11 k-points) to 26 s (bands at 10 k-points) on 4 vCPUs (Intel Xeon), summing to 1.7 min.", "Our DFT code, r²SCAN+rVV10+SOC single point with band energies (10 atoms, 48 k-points, bands at 10 k-points): 24 s on 16 vCPUs (Intel Xeon).", "Together these used 28 vCPU-minutes."]}}